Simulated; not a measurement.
{"formula": "C19H14NOPS", "space_group": "P-1", "property": "refractive index and optical absorption", "method": {"name": "r²SCAN+rVV10 by independent particles, moved to HSE06's gap, without excitons, local fields, phonons or spin–orbit coupling", "program": "dft", "known_error": "In our tests on three crystals of molecules or rare-gas atoms the refractive index was 6 to 9% too high, partly because their relaxed cells are denser than the measured ones."}, "notes": ["Local fields, which are strong in a molecule or a molecular ion, would lower the index most along its bonds, and can halve the birefringence, though they hardly changed a carbonate's.", "The onsets rest on HSE06's gap, which is too narrow in such crystals, and leave out excitons, which lower a real edge and so take back much of that error, or reverse it. In our two tests, that gap lay 0.3 and 0.4 eV above the measured edge of absorption.", "Coordinates of k are in the reciprocal axes of the conventional cell.", "The remaining notes are on the crystal's structure and ground state.", "In a crystal of molecules, the gap in r²SCAN+rVV10 was typically 35 to 45% narrower than by G₀W₀ in our tests."], "values": {"refractive_index_at_long_wavelengths": 1.84, "electronic_permittivity": 3.4, "refractive_index_at_589_nm": 1.91, "refractive_index_at_589_nm_by_polarisation": {"at 23° from a": 1.78, "at 21° from c": 1.93, "at 4° from b": 2.0}, "birefringence_at_long_wavelengths": 0.184, "birefringence_at_589_nm": 0.217, "abbe_number": 18, "onset_of_direct_absorption_at_1_per_μm_eV": 4.08, "onset_above_band_gap_eV": 0.02, "onset_of_direct_absorption_at_10_per_μm_eV": 4.1, "direct_absorption_at_589_nm_per_μm": 0, "efficiency_of_an_ideal_solar_cell_0.5_μm_thick_by_direct_absorption_percent": 0.0}, "structure": {"cell": {"a": 8.192, "b": 10.285, "c": 10.414, "alpha": 110.66, "beta": 89.01, "gamma": 105.67}, "sites": [["C", "2i", 0.0406, 0.0657, 0.2577], ["C", "2i", 0.1255, 0.6774, 0.3045], ["C", "2i", 0.1255, 0.565, 0.3493], ["C", "2i", 0.1248, -0.0072, 0.151], ["C", "2i", 0.1333, 0.1815, 0.3715], ["C", "2i", 0.2076, 0.8203, 0.3871], ["C", "2i", 0.2061, 0.5945, 0.477], ["C", "2i", 0.2515, 0.388, 0.9909], ["C", "2i", 0.302, 0.2625, 0.9532], ["C", "2i", 0.2873, 0.4698, 0.9066], ["C", "2i", 0.2877, 0.8501, 0.5146], ["C", "2i", 0.2862, 0.7372, 0.5607], ["C", "2i", 0.3015, 0.0351, 0.1576], ["C", "2i", 0.3098, 0.2253, 0.3787], ["C", "2i", 0.3445, 0.6288, 0.7752], ["C", "2i", 0.3877, 0.2191, 0.8345], ["C", "2i", 0.3719, 0.4257, 0.7857], ["C", "2i", 0.3937, 0.1515, 0.2714], ["C", "2i", 0.4227, 0.299, 0.7501], ["H", "2i", 0.0971, 0.9659, 0.7493], ["H", "2i", 0.0609, 0.6549, 0.2057], ["H", "2i", 0.0534, 0.9038, 0.0616], ["H", "2i", 0.0614, 0.4537, 0.2859], ["H", "2i", 0.0672, 0.2374, 0.4548], ["H", "2i", 0.1885, 0.4224, 0.0841], ["H", "2i", 0.2074, 0.9079, 0.3524], ["H", "2i", 0.2058, 0.5066, 0.5114], ["H", "2i", 0.2764, 0.1966, 0.0167], ["H", "2i", 0.3491, 0.9616, 0.5797], ["H", "2i", 0.3668, 0.9803, 0.0731], ["H", "2i", 0.3814, 0.3174, 0.4661], ["H", "2i", 0.4265, 0.1211, 0.8114], ["H", "2i", 0.4903, 0.2675, 0.659], ["P", "2i", 0.3802, 0.7897, 0.7328], ["O", "2i", 0.3111, 0.8972, 0.8387], ["N", "2i", 0.4022, 0.5184, 0.7144], ["S", "2i", 0.247, 0.6319, 0.9269]], "relaxed_in": "r²SCAN+rVV10", "starting_structure": "a measured one from the Crystallography Open Database"}, "ground_state": {"method": "r²SCAN+rVV10", "program": "dft", "energy_above_hull_meV_per_atom": 207, "magnetic_order": "none"}, "notes_on_the_results": {"notes": ["Every transition is moved up by 0.70 eV, which makes the least direct gap 4.08 eV, as in HSE06. That is also its band gap, to within 0.02 eV.", "The transition across r²SCAN+rVV10's least direct gap, at the zone-boundary point k = (0.5, 0, −0.5), is forbidden or nearly so: its Kane energy 2|p|²/m is under 0.01 eV. The first transition at that point whose mean Kane energy is 1 eV or more lies 0.08 eV higher. But absorption is strong just above that gap, so the transition across the least direct gap doesn't describe the edge.", "Some polarisation reaches 1 per μm at 4.08 eV, and at 4.64 eV all of them do, a spread of 0.56 eV. The first polarisation lies at 28° from c and the last at 39° from a, 76° apart. In between, the strongest absorption falls back to 0.17 per μm, at 4.40 eV.", "Up to 11 eV, the mean ε₂, smoothed by 0.1 eV, has peaks of 2.5 at 4.2 eV, 3.3 at 4.5 eV and 6.6 at 6.0 eV.", "The remaining notes are on the crystal's structure and ground state.", "Its volume ends 6% smaller than in the measured structure from which it began. The calculation leaves out thermal and zero-point expansion."]}, "run_times": {"this_property": ["HSE06 single point with band energies (74 atoms, 8 k-points, bands at 4 k-points): 53 s on 32 vCPUs (Intel Xeon).", "r²SCAN+rVV10 single point with independent-particle optics (74 atoms, 36 k-points, 297 bands, k·p interpolation between the k-points): 2.0 min on 16 vCPUs (Intel Xeon).", "r²SCAN+rVV10 single point with independent-particle optics (74 atoms, 36 k-points, 1 k-point for the optics, 105 empty bands): 69 s on 16 vCPUs (Intel Xeon).", "Together these used 79 vCPU-minutes."]}}